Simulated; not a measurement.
{"material": "amorphous Al₀.₇Si₀.₃N₁.₁ on GaN", "family": "amorphous insulators on GaN and silicon carbide", "design": {"channel": "GaN", "host": "Al", "guest": "Si", "share": 0.3, "nitrogen": 1}, "what": "one cell of amorphous Al₀.₇Si₀.₃N₁.₁", "formula": "Al49N77Si21", "method": "Quenched from the melt with the learned potential PET-MAD, which also gave the vibrations, and relaxed with its cell in r²SCAN (our DFT code). The gap with vibrations is from one snapshot, so its difference from the gap at rest is noisy. A gap is at Γ. It passes over one filled level for every 20 anions, and up to as many empty ones that are spread over fewer than ten atoms. Our DFT code is version 0.2.0, and VASP is version 6.6.1, in our patched build r10. PET-MAD gives forces in two ways, as the gradient of its energy and by a quicker direct prediction, which needn't agree with it. This cell was quenched with the gradient, and the glasses in the method's own check against measurements with the direct forces. The optical permittivity is from r²SCAN in VASP.", "check_against_measurements": {"summary": "Barriers for holes were compared with 18 photoemission values from three groups, mostly of simple oxides on GaN. A change of insulator within one group's values was 0.63 eV off, against 1.03 eV for predicting no change, but among the metal oxides alone it was hardly better than predicting no change. Barriers for electrons failed the same check (1.6 eV off, no better than no change), and oxynitrides, the interface's own dipole and the other properties are unchecked.", "properties": {"barrier for holes": {"bar": "missed, with an error in a change of 0.63 eV, where 0.5 was allowed and predicting no change gives 1.03", "least_change_taken_as_resolved": "0.65 eV"}}, "failed": {"barrier for electrons": "an error in a change of 1.63 eV, against a bar of 0.50 and 1.60 for predicting no change"}}, "known_limit": "Against 12 measured cases on GaN and SiC, ten of this method's conduction edges were within about 0.8 eV, as often high as low. MgO's was about 3 eV too low, and that of an oxide of Al and Ti 1.5 eV too high. So a change in the barrier for electrons between insulators was no better than predicting none.", "caveats": ["By our own rule, a cell is partly crystallised if its cations' strongest Bragg peak is over half a perfect crystal's. Glassy ones have 0.15 to 0.4 of it, and some lie between.", "The hybrid's gaps of these glasses can miss those of real films by about 2 eV either way. Silica's is 9.9 eV against a measured 8.9 (Afanas'ev and Stesmans, 2000), and MgO's barriers on GaN are 2.3 eV for holes and 0.1 for electrons, against a measured 1.2 and 2.8 (Supardan and colleagues, 2019)."], "quench_ps": 13.8, "partly_crystallised": false, "density_g_cm3": 3.017, "optical_permittivity_zz": 4.22, "gap_ev": {"r2scan": 3.138, "hse06": 3.925, "dielectric_dependent_pbe0": 4.558, "dielectric_dependent_pbe0_with_vibrations": 4.331}, "cations": {"Al": {"anions_around": 4.102, "median_bond_angstrom": 1.909}, "Si": {"anions_around": 4.0, "median_bond_angstrom": 1.748}}, "largest_force_left_ev_angstrom": 0.06, "structure_from_learned_potential": {"lattice_angstrom": [[11.816, 0.0, 0.0], [0.0, 11.816, 0.0], [0.0, 0.0, 11.816]], "sites_fractional": [["N", 0.5554, 0.7756, 0.4518], ["N", 0.4772, 0.014, 0.1115], ["Al", 0.5072, 0.8139, 0.3006], ["N", 0.6472, 0.0436, 0.495], ["Si", 0.7444, 0.7247, 0.7433], ["N", 0.514, 0.2689, 0.0908], ["N", 0.3919, 0.6718, 0.6682], ["N", 0.2412, 0.8269, 0.7702], ["Al", 0.7065, 0.5719, 0.5719], ["N", 0.1716, 0.6589, 0.6095], ["Si", 0.5125, 0.5369, 0.9844], ["Al", 0.9512, 0.9344, 0.831], ["N", 0.6201, 0.2891, 0.7247], ["Al", 0.2224, 0.2222, 0.1111], ["N", 0.356, 0.1164, 0.6564], ["Al", 0.0419, 0.3599, 0.0294], ["Al", 0.8127, 0.7854, 0.0017], ["N", 0.7738, 0.2396, 0.4651], ["N", 0.0218, 0.9031, 0.45], ["N", 0.1699, 0.1012, 0.8449], ["Al", 0.3464, 0.7767, 0.8924], ["Si", 0.273, 0.7585, 0.6456], ["Al", 0.7132, 0.9886, 0.6377], ["Al", 0.4759, 0.1446, 0.1868], ["N", 0.8937, 0.4302, 0.0208], ["Si", 0.8793, 0.3325, 0.5077], ["N", 0.3379, 0.9153, 0.9615], ["Al", 0.1023, 0.7643, 0.482], ["N", 0.4034, 0.4998, 0.0826], ["N", 0.1699, 0.8557, 0.1599], ["N", 0.5705, 0.5338, 0.4935], ["Al", 0.2541, 0.5674, 0.0589], ["Al", 0.7035, 0.0478, 0.2571], ["N", 0.0281, 0.5658, 0.2348], ["Al", 0.1409, 0.9966, 0.4694], ["Al", 0.468, 0.0024, 0.9579], ["N", 0.5937, 0.156, 0.2961], ["Al", 0.32, 0.271, 0.5861], ["Al", 0.6161, 0.9311, 0.108], ["Al", 0.1445, 0.9197, 0.6821], ["N", 0.0735, 0.8941, 0.9331], ["N", 0.1873, 0.0598, 0.3384], ["N", 0.2149, 0.0682, 0.089], ["Si", 0.2484, 0.7736, 0.2455], ["N", 0.5541, 0.282, 0.4735], ["Al", 0.047, 0.4075, 0.2751], ["N", 0.1546, 0.4777, 0.3868], ["Al", 0.1239, 0.769, 0.8606], ["Si", 0.8649, 0.4814, 0.694], ["N", 0.9495, 0.0863, 0.789], ["Al", 0.9128, 0.8918, 0.5712], ["Si", 0.0315, 0.1681, 0.8708], ["Al", 0.6665, 0.228, 0.0859], ["Al", 0.9765, 0.5766, 0.977], ["Al", 0.6708, 0.282, 0.3454], ["N", 0.4079, 0.0753, 0.4237], ["N", 0.3416, 0.431, 0.5487], ["N", 0.7055, 0.2721, 0.9365], ["N", 0.3416, 0.2177, 0.225], ["N", 0.393, 0.4403, 0.3211], ["N", 0.2843, 0.2947, 0.9624], ["N", 0.0046, 0.4858, 0.6433], ["N", 0.0072, 0.8428, 0.6966], ["N", 0.6701, 0.7799, 0.0839], ["Si", 0.2766, 0.4036, 0.4148], ["N", 0.0673, 0.3153, 0.8547], ["N", 0.6584, 0.0642, 0.761], ["Al", 0.7154, 0.9452, 0.8516], ["Al", 0.5056, 0.6114, 0.7705], ["N", 0.6271, 0.911, 0.2727], ["Al", 0.6704, 0.8895, 0.4225], ["Al", 0.8015, 0.488, 0.3242], ["Al", 0.3738, 0.9838, 0.5538], ["Si", 0.6305, 0.188, 0.8239], ["Si", 0.2181, 0.1308, 0.7123], ["N", 0.9427, 0.7129, 0.0617], ["N", 0.3734, 0.8385, 0.2386], ["N", 0.5269, 0.4749, 0.8526], ["N", 0.1069, 0.3159, 0.1645], ["Al", 0.4137, 0.3592, 0.1791], ["N", 0.7945, 0.8299, 0.4911], ["N", 0.1827, 0.723, 0.3627], ["Al", 0.4112, 0.5734, 0.2305], ["N", 0.7281, 0.3646, 0.2314], ["N", 0.1198, 0.5002, 0.9987], ["N", 0.2404, 0.6714, 0.9373], ["Al", 0.1994, 0.9929, 0.9506], ["Al", 0.432, 0.2593, 0.9562], ["N", 0.6348, 0.5316, 0.0551], ["Al", 0.7625, 0.4608, 0.1073], ["Al", 0.4784, 0.4226, 0.4624], ["N", 0.263, 0.6248, 0.2022], ["N", 0.8231, 0.4077, 0.8097], ["N", 0.8356, 0.6248, 0.6852], ["N", 0.9729, 0.266, 0.5924], ["N", 0.5444, 0.6507, 0.2685], ["N", 0.1253, 0.0648, 0.6161], ["N", 0.7643, 0.8673, 0.7222], ["N", 0.7503, 0.615, 0.4185], ["Si", 0.1625, 0.5634, 0.8723], ["Al", 0.0227, 0.5195, 0.4869], ["N", 0.9738, 0.9758, 0.1617], ["N", 0.8287, 0.0382, 0.3417], ["Al", 0.5175, 0.771, 0.6067], ["N", 0.8409, 0.9333, 0.9491], ["N", 0.9288, 0.4166, 0.3961], ["Al", 0.9714, 0.1201, 0.6417], ["Al", 0.1268, 0.009, 0.2027], ["N", 0.4861, 0.9201, 0.6451], ["N", 0.6214, 0.6724, 0.6801], ["Al", 0.2841, 0.5443, 0.6453], ["Al", 0.6698, 0.3051, 0.5831], ["Si", 0.2957, 0.1527, 0.3535], ["Si", 0.8562, 0.7207, 0.4234], ["Al", 0.6607, 0.6452, 0.16], ["N", 0.7315, 0.7148, 0.8868], ["Si", 0.791, 0.0939, 0.464], ["N", 0.4937, 0.1412, 0.8746], ["Al", 0.0365, 0.8509, 0.0787], ["Al", 0.8729, 0.053, 0.0566], ["N", 0.2123, 0.2778, 0.7011], ["Si", 0.9227, 0.6609, 0.2002], ["Al", 0.4897, 0.0517, 0.729], ["Al", 0.0047, 0.6592, 0.6719], ["Al", 0.9291, 0.9216, 0.3124], ["Si", 0.1532, 0.5995, 0.2989], ["Si", 0.8515, 0.3202, 0.9253], ["N", 0.586, 0.906, 0.9304], ["N", 0.4868, 0.6848, 0.9211], ["N", 0.0389, 0.6349, 0.8341], ["N", 0.9744, 0.668, 0.4962], ["N", 0.7216, 0.0799, 0.1059], ["N", 0.9375, 0.2019, 0.9854], ["Si", 0.6087, 0.763, 0.9496], ["N", 0.8021, 0.5809, 0.1984], ["N", 0.2362, 0.4766, 0.7856], ["Al", 0.6613, 0.398, 0.8289], ["N", 0.8984, 0.7679, 0.2911], ["Al", 0.0626, 0.3473, 0.6894], ["Si", 0.2168, 0.339, 0.8408], ["N", 0.2644, 0.2629, 0.4407], ["N", 0.8552, 0.0411, 0.5796], ["Al", 0.3321, 0.9396, 0.1229], ["Si", 0.5998, 0.6406, 0.4049], ["N", 0.7798, 0.4245, 0.5832], ["N", 0.2468, 0.8794, 0.5539], ["Si", 0.5396, 0.1318, 0.432]]}, "structure_after_r2scan": {"lattice_angstrom": [[11.771, 0.22, -0.082], [0.22, 11.65, 0.294], [-0.082, 0.294, 12.014]], "sites_fractional": [["N", 0.5573, 0.7681, 0.4504], ["N", 0.4794, 0.0166, 0.1092], ["Al", 0.5075, 0.8155, 0.3039], ["N", 0.6534, 0.0406, 0.491], ["Si", 0.7418, 0.7215, 0.7409], ["N", 0.5157, 0.2763, 0.0939], ["N", 0.3916, 0.6588, 0.6647], ["N", 0.2437, 0.8222, 0.7711], ["Al", 0.7093, 0.5699, 0.5729], ["N", 0.1704, 0.663, 0.6131], ["Si", 0.5094, 0.5377, 0.9937], ["Al", 0.9522, 0.9436, 0.832], ["N", 0.612, 0.3067, 0.7165], ["Al", 0.2296, 0.2247, 0.1111], ["N", 0.3646, 0.0978, 0.6725], ["Al", 0.0363, 0.3571, 0.0388], ["Al", 0.8056, 0.7913, 0.9966], ["N", 0.7738, 0.2436, 0.4678], ["N", 0.0259, 0.9029, 0.4513], ["N", 0.1697, 0.1023, 0.8474], ["Al", 0.3385, 0.7776, 0.8996], ["Si", 0.2755, 0.7556, 0.6484], ["Al", 0.7196, 0.9957, 0.6307], ["Al", 0.4792, 0.1471, 0.1878], ["N", 0.8868, 0.4294, 0.0237], ["Si", 0.8813, 0.3328, 0.5063], ["N", 0.3377, 0.9161, 0.9671], ["Al", 0.1062, 0.7584, 0.4809], ["N", 0.4024, 0.5021, 0.0905], ["N", 0.1672, 0.8581, 0.1599], ["N", 0.5763, 0.5278, 0.4929], ["Al", 0.2472, 0.5659, 0.0654], ["Al", 0.7065, 0.0552, 0.2578], ["N", 0.0293, 0.5694, 0.2357], ["Al", 0.1449, 0.9948, 0.4699], ["Al", 0.4621, 0.0125, 0.958], ["N", 0.5919, 0.159, 0.2993], ["Al", 0.329, 0.2637, 0.5909], ["Al", 0.6184, 0.9343, 0.126], ["Al", 0.146, 0.9176, 0.6795], ["N", 0.0727, 0.8953, 0.934], ["N", 0.187, 0.0612, 0.3377], ["N", 0.2164, 0.0704, 0.0906], ["Si", 0.2486, 0.7746, 0.2469], ["N", 0.5525, 0.2771, 0.476], ["Al", 0.0493, 0.4071, 0.2789], ["N", 0.1554, 0.4753, 0.3888], ["Al", 0.1161, 0.771, 0.855], ["Si", 0.8695, 0.4797, 0.6942], ["N", 0.9487, 0.0967, 0.7862], ["Al", 0.9173, 0.8902, 0.5698], ["Si", 0.0318, 0.1723, 0.8677], ["Al", 0.6293, 0.1878, 0.0299], ["Al", 0.9727, 0.5786, 0.9779], ["Al", 0.6655, 0.2869, 0.3469], ["N", 0.4109, 0.0706, 0.429], ["N", 0.342, 0.4279, 0.5503], ["N", 0.7108, 0.2644, 0.9219], ["N", 0.3443, 0.2183, 0.229], ["N", 0.3947, 0.4388, 0.3259], ["N", 0.2879, 0.296, 0.9633], ["N", 0.009, 0.4846, 0.6441], ["N", 0.0071, 0.8498, 0.7042], ["N", 0.6545, 0.7927, 0.0693], ["Si", 0.2798, 0.3999, 0.4184], ["N", 0.0675, 0.3169, 0.8474], ["N", 0.6507, 0.0689, 0.7454], ["Al", 0.7117, 0.942, 0.838], ["Al", 0.4981, 0.6015, 0.7769], ["N", 0.631, 0.9115, 0.2795], ["Al", 0.6661, 0.8866, 0.4308], ["Al", 0.8013, 0.4956, 0.3281], ["Al", 0.3769, 0.9797, 0.5588], ["Si", 0.6237, 0.1932, 0.8075], ["Si", 0.2237, 0.1244, 0.7178], ["N", 0.9387, 0.7183, 0.0597], ["N", 0.3718, 0.8418, 0.2424], ["N", 0.5149, 0.4573, 0.8735], ["N", 0.1078, 0.3135, 0.1713], ["Al", 0.4195, 0.3592, 0.1873], ["N", 0.8006, 0.8323, 0.4879], ["N", 0.1874, 0.7199, 0.3646], ["Al", 0.4116, 0.5742, 0.2333], ["N", 0.723, 0.3884, 0.2548], ["N", 0.1165, 0.4965, 0.003], ["N", 0.2362, 0.6681, 0.9408], ["Al", 0.1957, 0.9931, 0.9572], ["Al", 0.4419, 0.3011, 0.9521], ["N", 0.6346, 0.5398, 0.0566], ["Al", 0.7588, 0.46, 0.1192], ["Al", 0.4785, 0.4223, 0.4659], ["N", 0.2606, 0.6265, 0.2034], ["N", 0.8217, 0.4122, 0.8108], ["N", 0.8386, 0.6269, 0.6828], ["N", 0.9811, 0.2662, 0.5885], ["N", 0.5449, 0.6528, 0.2668], ["N", 0.1319, 0.0658, 0.6177], ["N", 0.7561, 0.8652, 0.7125], ["N", 0.7535, 0.6184, 0.4199], ["Si", 0.1618, 0.5602, 0.8772], ["Al", 0.0232, 0.514, 0.4861], ["N", 0.9716, 0.979, 0.1582], ["N", 0.8361, 0.0524, 0.3367], ["Al", 0.5155, 0.7495, 0.5998], ["N", 0.8333, 0.9403, 0.9398], ["N", 0.9323, 0.4189, 0.3972], ["Al", 0.9768, 0.1193, 0.64], ["Al", 0.1256, 0.0126, 0.2017], ["N", 0.4896, 0.8966, 0.6337], ["N", 0.6212, 0.6538, 0.6875], ["Al", 0.281, 0.5381, 0.6474], ["Al", 0.6701, 0.3116, 0.579], ["Si", 0.2965, 0.1508, 0.3557], ["Si", 0.8591, 0.7226, 0.421], ["Al", 0.6565, 0.6527, 0.1547], ["N", 0.7258, 0.7243, 0.8835], ["Si", 0.7962, 0.0968, 0.4593], ["N", 0.5168, 0.1609, 0.9025], ["Al", 0.0346, 0.8529, 0.079], ["Al", 0.8691, 0.0548, 0.0521], ["N", 0.2211, 0.2749, 0.7026], ["Si", 0.9202, 0.6664, 0.1987], ["Al", 0.5026, 0.9986, 0.7378], ["Al", 0.0076, 0.6527, 0.6717], ["Al", 0.9314, 0.9257, 0.3117], ["Si", 0.1532, 0.6005, 0.3003], ["Si", 0.8491, 0.3217, 0.9275], ["N", 0.5606, 0.912, 0.8827], ["N", 0.4823, 0.682, 0.9164], ["N", 0.0361, 0.6351, 0.8347], ["N", 0.9785, 0.6657, 0.4934], ["N", 0.7149, 0.0679, 0.1028], ["N", 0.9421, 0.2016, 0.9836], ["Si", 0.5967, 0.7714, 0.9354], ["N", 0.8004, 0.5903, 0.1967], ["N", 0.2359, 0.4762, 0.7892], ["Al", 0.6611, 0.3985, 0.8263], ["N", 0.8984, 0.7725, 0.2889], ["Al", 0.0682, 0.3415, 0.6857], ["Si", 0.217, 0.3344, 0.8412], ["N", 0.2708, 0.2573, 0.4463], ["N", 0.8617, 0.0424, 0.5771], ["Al", 0.3325, 0.9441, 0.1236], ["Si", 0.6041, 0.6358, 0.4008], ["N", 0.7875, 0.4234, 0.5852], ["N", 0.2499, 0.8781, 0.5553], ["Si", 0.5404, 0.1312, 0.4335]]}, "run_times": ["r²SCAN and HSE06 on the channel's crystal in our DFT code (4 atoms): 11 s on 16 vCPUs (Intel Xeon).", "melt and quench of the insulator on the channel with PET-MAD, 10 runs (321 atoms): 716 to 3,220 s each on 16 vCPUs (AMD EPYC, Intel Xeon).", "r²SCAN relaxation of the stack in our DFT code, 10 runs (411 atoms): 316 to 1,146 s each on 16 vCPUs (Intel Xeon).", "melt, quench and vibrations of the glass with PET-MAD, on its energy's gradient, 6 runs (147 atoms): 5,078 to 6,105 s each on 4 vCPUs (AMD EPYC).", "r²SCAN relaxation of the glass in our DFT code, 6 runs (147 atoms): 90 to 313 s each on 16 vCPUs (AMD EPYC, Intel Xeon).", "levels of the glass in our DFT code, once with HSE06 and twice with dielectric-dependent PBE0, 6 runs (147 atoms): 158 to 411 s each on 16 vCPUs (AMD EPYC, Intel Xeon)."]}